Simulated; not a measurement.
{"formula": "YTiSb", "space_group": "I4/mmm", "property": "magnetic ordering temperature, exchange couplings and magnons", "method": {"name": "r²SCAN linear response, with a classical Monte Carlo", "program": "The DFT code and UppASD 6.0.2"}, "notes": ["The spins are turned slightly, with all the electrons free to relax, and the energy is mapped on E = −Σ J e·e over pairs of unit vectors, so a positive J favours parallel spins.", "The model leaves out anisotropy, which can hold a collinear order against a small gain.", "The Curie–Weiss temperature is much rougher than an ordering temperature, and can have the wrong sign where couplings compete.", "A coupling's neighbours are the number of such pairs that an atom of its first site has, on average.", "The values leave out spin–orbit coupling.", "The remaining notes are on the crystal's structure and ground state.", "r²SCAN can give a metal moments that are too large, or that the real one lacks, and can choose the wrong order."], "caution": "Some of these results are doubtful; see the notes after them.", "structure": {"cell": {"a": 4.255, "c": 15.815}, "sites": [["Y", "4e", 0, 0, 0.1713], ["Ti", "4c", 0, 0.5, 0], ["Sb", "4e", 0, 0, 0.3721]], "relaxed_in": "r²SCAN", "starting_structure": "a calculated one from the Alexandria database"}, "values": {"neel_temperature_K": null, "mean_field_temperature_K": null, "curie_weiss_temperature_K": -18, "model_keeps_the_order": false, "magnon_bandwidth_meV": null, "mean_spins_with_what_they_induce_μB": {"Ti": 1.86}, "chief_couplings": [{"pair": "Ti–Ti", "distance_Å": 3.01, "neighbours": 2, "spins": "parallel", "J_meV": 29.2}, {"pair": "Ti–Ti", "distance_Å": 3.01, "neighbours": 2, "spins": "opposed", "J_meV": 7.6}, {"pair": "Ti–Ti", "distance_Å": 4.25, "neighbours": 2, "spins": "opposed", "J_meV": -22.8}, {"pair": "Ti–Ti", "distance_Å": 4.25, "neighbours": 2, "spins": "opposed", "J_meV": -12.6}, {"pair": "Ti–Ti", "distance_Å": 6.02, "neighbours": 2, "spins": "parallel", "J_meV": -8.8}, {"pair": "Ti–Ti", "distance_Å": 6.02, "neighbours": 2, "spins": "parallel", "J_meV": 5.5}, {"pair": "Ti–Ti", "distance_Å": 6.73, "neighbours": 4, "spins": "opposed", "J_meV": 5.2}, {"pair": "Ti–Ti", "distance_Å": 6.73, "neighbours": 4, "spins": "parallel", "J_meV": 0.1}, {"pair": "Ti–Ti", "distance_Å": 8.46, "neighbours": 8, "spins": "half opposed", "J_meV": -1.3}, {"pair": "Ti–Ti", "distance_Å": 9.51, "neighbours": 2, "spins": "opposed", "J_meV": 2.0}, {"pair": "Ti–Ti", "distance_Å": 9.51, "neighbours": 2, "spins": "opposed", "J_meV": 0.5}, {"pair": "Ti–Ti", "distance_Å": 9.51, "neighbours": 4, "spins": "opposed", "J_meV": -0.3}, {"pair": "Ti–Ti", "distance_Å": 10.85, "neighbours": 4, "spins": "opposed", "J_meV": -2.2}, {"pair": "Ti–Ti", "distance_Å": 10.85, "neighbours": 4, "spins": "parallel", "J_meV": -0.3}]}, "ground_state": {"method": "r²SCAN", "program": "dft", "energy_above_hull_meV_per_atom": 54, "magnetic_order": "antiferromagnetic"}, "notes_on_the_results": {"notes": ["In this calculation it is a metal.", "All of one atom's couplings add up to: Ti +94.8 meV. In such a sum each counts as positive where it favours this order. The model fades them out between 12 and 24 Å, and each sum is of the faded ones, though the chief couplings are given whole. Pairs that the crystal's symmetry relates have different couplings in this order, which no Heisenberg model on a rigid lattice would give. The couplings are therefore averaged, and then add up to: Ti +65.7 meV. In the model, parallel spins lie 35 meV per spin above this order, with the structure held.", "Cooled in UppASD, the model ends in a spiral or canted state, 0.10 meV per spin below this order. That gain is 0.3% of the cooled state's energy. In that state the Ti–Ti pairs at 3.01 Å that are opposed in this order have a mean cosine of +1.00, and the Ti–Ti pairs at 3.01 Å that are parallel in this order have a mean cosine of −0.95. That is for the averaged couplings. With those that were calculated, a small turn lowers this order's energy.", "In a classical Monte Carlo (UppASD) the cooled state orders at 118 K, against 255 K in mean field. Since that state isn't the collinear order that was calculated, neither of its temperatures is given as a value. Couplings from small turns may not hold so far from the calculated order, so they suggest only that turning some spins would lower it.", "The response is on a k-mesh of 384 points, with a smearing of 0.1 eV.", "A metal's distant couplings converge slowly. In our test on 142 metals of up to 16 atoms, by the force theorem, a k-mesh 1.5 times as fine, with the couplings faded out by 36 Å, changed the mean-field temperature by a median 1%. It changed those stiffnesses and magnon speeds that we would give as values by a median 3%, and one in ten by over 14%, and it reversed the order's stability against small turns in 9 of the metals."]}, "run_times": {"this_property": ["r²SCAN single point (12 atoms, 75 k-points, spin-polarised, light settings): 24 s on 4 vCPUs (Intel Xeon).", "r²SCAN single point with exchange couplings (12 atoms, 384 k-points, spin-polarised): 22 min on 16 vCPUs (Intel Xeon).", "UppASD, classical Heisenberg Monte Carlo temperature scan with the model's ground state and spin waves (4 spins and 1,556 couplings per cell, supercells of some thousands of spins): 11 min on 2 vCPUs (AMD EPYC).", "Together these used 6.1 vCPU-hours."]}}